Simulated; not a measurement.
{"material": "amorphous SiO₂/largely crystalline HfO₂ with an oxide layer of 75% Ba and 25% Mg", "family": "dipole layers between amorphous silica and largely crystalline hafnia", "design": {"dopant": "Ba", "codopant": "Mg", "share": 25}, "added_cations_1e14_per_cm2": {"Ba": 5.44, "Mg": 1.81}, "method": "Learned potentials made this structure. NEP89 quenched the two films, and PET-MAD relaxed them, and then, with every mass set to 25 u, melted the middle of the stack at 5000 K, held it at 3200 K for 4.5 ps, cooled it to 1400 K in 9 ps and then to 100 K, and relaxed it. r²SCAN at 500 eV (PAW, Γ point, dipole correction) then relaxed it for up to 12 steps, towards 0.12 eV/Å. Atoms tagged 0 stayed where the potentials put them, and those tagged 2 moved as one body. The undoped stacks' and crystalline oxides' values were calculated beforehand in the DFT code, with the same PAW files. A threshold shift is the vacuum step of a blank, which is the same stack with a layer of HfO₂, less this stack's.", "check_against_measurements": "This method missed its check: for six elements, differences between mean shifts were 0.32 V off, where 0.25 was allowed and predicting no change gives 0.44. That supports a large change's direction, and not its size. The other quantities are unchecked. No measured shift was compared for Ba.", "limits": "There is no silicon channel, gate metal or fixed charge, and the layer was put at the interface by hand. The potentials have no explicit long-range electrostatics. PET-MAD's energies favour large dipoles more than r²SCAN's do, so it probably exaggerates differences between layers. The slab's free faces can set its gap. The melt's height is fixed by an assumed volume for each oxide, which the added thickness mostly repeats.", "note": "This is one small glass. Its step scatters from glass to glass by 0.6 to 1.2 V, depending on the layer, so only the mean of many is a prediction. A state's shares are as the DFT code divides it among the atoms, and another division would give other shares.", "zero_of_the_shifts": "The blank only adds HfO₂ to HfO₂, which should shift nothing, yet its vacuum step lies 0.26 ± 0.05 V from that of the stack with no layer, for an unknown cause. So the zero of these shifts is unsure by about that much, and those from the blank were mostly more negative than the measured ones.", "threshold_shift_of_all_cells_V": {"mean": -1.314, "standard_error": 0.082, "cells": 126, "mean_from_the_stack_with_no_layer": -1.048}, "r2SCAN": {"vacuum_step_hafnia_less_silica_eV": -1.121, "slab_gap_eV": 3.898, "highest_filled_state_shares": {"O": 0.96, "Si": 0.01, "Hf": 0.01, "Ba": 0.01, "Mg": 0.01}, "lowest_empty_state_shares": {"O": 0.45, "Si": 0.01, "Hf": 0.51, "Ba": 0.02, "Mg": 0.02}, "threshold_shift_V": -0.294, "largest_force_left_eV_per_angstrom": 0.106, "dopants": {"Ba": {"effective_coordination_number": 6.32, "oxygen_bond_angstrom": 2.807, "share_of_its_oxygens_on_Si": 0.81, "share_of_its_oxygens_on_Hf": 0.26}, "Mg": {"effective_coordination_number": 3.8, "oxygen_bond_angstrom": 1.991, "share_of_its_oxygens_on_Si": 0.75, "share_of_its_oxygens_on_Hf": 0.25}}, "Si_O_Si_bridges": 39, "oxygens_on_one_Si": 18, "O_O_bonds": 0}, "structure_from_the_learned_potentials": {"cell_angstrom": [10.5, 10.5, 29.0], "elements": "O O O O O Si Si O Si Si Si O Si Si O O O Si O Si Si O O Si Si Si O O O O O Si O O O O O O O O Si O O O Si O O O O O O O O Si O O O Si Si O Si Si Si O Si O Si O O O O O Hf O O O Hf O Hf O O O O O O O Hf O O O Hf Hf O O O O Hf O O O O O O Hf Hf O Hf O Hf O O Hf O O Hf Hf O O Hf O Hf O Hf O Hf O Hf O O Hf O Hf O O Hf O O O O O O O Hf Hf O O Ba O Mg Ba Ba O O Ba O Ba O Mg Ba O", "tags": "1010110000001111001011010011000100110011101000010101110010110100101101102112222212121122122122212121111111122221112221122112111222121212212112111111111111111111", "positions_angstrom": [[9.389, 7.429, 10.468], [6.463, 9.793, 5.221], [0.598, 10.077, 14.01], [7.145, 3.904, 5.602], [9.306, 4.217, 17.863], [9.244, 0.834, 8.933], [5.062, 9.721, 6.059], [4.737, 3.018, 6.145], [2.286, 0.317, 6.138], [1.471, 7.931, 7.407], [6.609, 5.971, 8.494], [3.157, 4.156, 7.875], [2.299, 5.115, 11.969], [8.475, 6.092, 10.833], [1.133, 8.093, 9.054], [3.511, 6.14, 12.3], [5.326, 6.929, 8.119], [5.747, 4.28, 6.336], [0.883, 5.482, 12.597], [3.699, 2.698, 7.334], [10.489, 8.629, 10.132], [4.014, 1.674, 11.394], [3.79, 0.089, 5.502], [9.685, 4.134, 16.21], [8.681, 3.822, 6.169], [6.807, 9.943, 8.488], [9.707, 9.941, 9.606], [4.918, 8.185, 13.051], [4.597, 8.189, 5.949], [6.177, 4.528, 7.887], [0.676, 4.201, 8.513], [3.536, 1.423, 9.805], [8.748, 3.639, 7.789], [8.982, 10.395, 5.282], [0.642, 9.164, 11.544], [6.997, 6.078, 10.058], [1.889, 9.407, 6.85], [8.011, 6.479, 7.773], [9.706, 2.216, 9.721], [7.632, 0.849, 8.818], [2.148, 4.006, 9.147], [4.516, 2.015, 8.553], [9.367, 0.644, 12.354], [9.978, 0.842, 7.498], [9.97, 1.032, 5.882], [5.452, 10.163, 7.598], [8.366, 7.775, 5.459], [2.268, 2.513, 9.732], [2.732, 6.909, 7.155], [5.223, 5.684, 14.298], [0.962, 0.732, 5.274], [9.575, 0.519, 18.086], [2.609, 3.617, 12.591], [4.238, 6.84, 13.669], [9.45, 2.54, 5.522], [2.49, 1.681, 7.012], [3.346, 1.643, 14.087], [7.912, 9.303, 5.8], [7.215, 8.67, 16.031], [6.473, 9.229, 9.88], [9.066, 6.73, 6.513], [0.359, 0.058, 12.498], [4.341, 6.862, 6.81], [4.889, 5.607, 5.905], [2.918, 1.98, 12.592], [9.337, 5.275, 5.832], [9.726, 3.714, 9.052], [2.982, 7.081, 14.688], [0.046, 7.358, 6.843], [2.372, 5.094, 10.317], [9.229, 4.717, 10.251], [7.828, 9.237, 7.433], [9.795, 9.348, 22.239], [4.332, 5.731, 20.106], [4.549, 7.518, 18.199], [0.408, 0.599, 21.96], [7.126, 7.598, 23.33], [5.975, 2.348, 23.77], [4.535, 2.346, 22.25], [3.167, 9.34, 23.712], [9.541, 9.362, 20.084], [0.723, 5.849, 23.776], [6.791, 0.72, 18.12], [5.975, 5.852, 23.77], [0.299, 5.366, 16.226], [9.548, 2.425, 19.951], [7.127, 4.099, 23.336], [3.166, 5.843, 23.723], [1.828, 5.818, 19.91], [0.408, 4.097, 21.963], [9.792, 2.349, 22.242], [2.984, 7.593, 19.614], [3.13, 0.597, 21.765], [5.655, 4.096, 21.954], [3.166, 2.339, 23.728], [7.017, 9.352, 19.839], [9.794, 5.849, 22.238], [4.297, 2.37, 20.103], [0.723, 2.346, 23.779], [1.446, 4.011, 18.13], [7.04, 2.384, 19.988], [6.659, 4.033, 18.087], [0.629, 9.272, 16.368], [5.614, 2.32, 18.574], [0.428, 5.881, 18.377], [8.613, 4.39, 15.031], [0.414, 9.276, 18.274], [5.656, 7.595, 21.944], [4.538, 5.845, 22.249], [3.133, 7.584, 21.764], [8.414, 2.352, 23.708], [8.254, 7.713, 19.563], [7.048, 5.996, 19.638], [4.31, 9.36, 20.041], [1.875, 7.594, 23.349], [1.873, 4.093, 23.355], [8.383, 4.098, 21.751], [4.163, 4.1, 18.038], [5.445, 5.715, 18.483], [8.383, 0.603, 21.75], [7.124, 0.599, 23.333], [9.57, 5.746, 20.041], [2.916, 0.566, 19.618], [8.414, 9.349, 23.7], [2.818, 4.027, 19.664], [1.607, 0.664, 18.016], [8.208, 0.582, 19.61], [3.13, 4.086, 21.771], [0.724, 9.346, 23.777], [4.54, 9.345, 22.241], [1.718, 7.45, 18.033], [1.875, 0.594, 23.351], [1.763, 2.283, 19.923], [0.411, 7.599, 21.955], [8.156, 4.13, 19.591], [5.975, 9.348, 23.763], [8.415, 5.852, 23.702], [9.704, 7.554, 18.192], [8.385, 7.596, 21.748], [7.506, 7.464, 15.002], [1.831, 9.307, 19.785], [5.653, 0.598, 21.948], [0.363, 2.22, 18.329], [5.618, 9.452, 18.31], [10.377, 2.62, 16.186], [3.169, 10.41, 9.632], [9.781, 3.33, 12.661], [4.297, 0.646, 18.095], [7.222, 5.742, 14.224], [2.944, 4.336, 15.431], [7.231, 9.357, 12.56], [8.208, 5.938, 12.401], [8.2, 9.849, 15.528], [4.022, 8.286, 10.408], [7.243, 8.125, 17.658], [3.15, 9.842, 15.368], [5.675, 9.286, 16.208], [9.947, 0.115, 15.613], [0.252, 7.372, 14.472], [1.455, 1.275, 12.189]]}, "structure_after_r2SCAN": {"cell_angstrom": [10.5, 10.5, 29.0], "elements": "O O O O O Si Si O Si Si Si O Si Si O O O Si O Si Si O O Si Si Si O O O O O Si O O O O O O O O Si O O O Si O O O O O O O O Si O O O Si Si O Si Si Si O Si O Si O O O O O Hf O O O Hf O Hf O O O O O O O Hf O O O Hf Hf O O O O Hf O O O O O O Hf Hf O Hf O Hf O O Hf O O Hf Hf O O Hf O Hf O Hf O Hf O Hf O O Hf O Hf O O Hf O O O O O O O Hf Hf O O Ba O Mg Ba Ba O O Ba O Ba O Mg Ba O", "tags": "1010110000001111001011010011000100110011101000010101110010110100101101102112222212121122122122212121111111122221112221122112111222121212212112111111111111111111", "positions_angstrom": [[9.415, 7.432, 10.445], [6.463, 9.793, 5.221], [1.003, 10.048, 13.861], [7.145, 3.904, 5.602], [9.945, 4.014, 17.585], [9.254, 0.813, 8.934], [5.062, 9.721, 6.059], [4.737, 3.018, 6.145], [2.286, 0.317, 6.138], [1.471, 7.931, 7.407], [6.609, 5.971, 8.494], [3.157, 4.156, 7.875], [2.492, 5.114, 11.897], [8.535, 6.057, 10.769], [1.16, 8.069, 9.033], [3.785, 6.045, 12.194], [5.326, 6.929, 8.119], [5.747, 4.28, 6.336], [1.09, 5.522, 12.51], [3.699, 2.698, 7.334], [10.532, 8.611, 10.096], [4.147, 1.669, 11.288], [3.79, 0.089, 5.502], [10.203, 3.974, 15.924], [8.681, 3.822, 6.169], [6.807, 9.943, 8.488], [9.718, 9.914, 9.595], [5.168, 8.123, 12.926], [4.597, 8.189, 5.949], [6.177, 4.528, 7.887], [0.676, 4.201, 8.513], [3.539, 1.411, 9.766], [8.748, 3.639, 7.789], [8.982, 10.395, 5.282], [0.766, 9.126, 11.46], [7.03, 6.067, 10.05], [1.889, 9.407, 6.85], [8.011, 6.479, 7.773], [9.729, 2.196, 9.712], [7.64, 0.84, 8.831], [2.156, 4.009, 9.132], [4.516, 2.015, 8.553], [9.591, 0.603, 12.317], [9.978, 0.842, 7.498], [9.97, 1.032, 5.882], [5.452, 10.163, 7.598], [8.366, 7.775, 5.459], [2.276, 2.518, 9.721], [2.732, 6.909, 7.155], [5.563, 5.616, 14.159], [0.962, 0.732, 5.274], [10.192, 0.403, 17.688], [2.751, 3.597, 12.495], [4.543, 6.751, 13.548], [9.45, 2.54, 5.522], [2.49, 1.681, 7.012], [3.596, 1.638, 13.966], [7.912, 9.303, 5.8], [7.765, 8.511, 15.729], [6.496, 9.198, 9.861], [9.066, 6.73, 6.513], [0.586, 0.034, 12.409], [4.341, 6.862, 6.81], [4.889, 5.607, 5.905], [3.088, 1.972, 12.502], [9.337, 5.275, 5.832], [9.742, 3.683, 9.025], [3.315, 6.999, 14.574], [0.046, 7.358, 6.843], [2.471, 5.116, 10.251], [9.277, 4.706, 10.189], [7.828, 9.237, 7.433], [10.488, 9.187, 21.853], [5.007, 5.569, 19.717], [5.159, 7.371, 17.833], [1.1, 0.437, 21.573], [7.819, 7.436, 22.944], [6.668, 2.187, 23.383], [5.228, 2.185, 21.863], [3.86, 9.178, 23.325], [10.194, 9.214, 19.695], [1.416, 5.687, 23.389], [7.428, 0.564, 17.743], [6.668, 5.69, 23.383], [0.801, 5.209, 15.908], [10.209, 2.247, 19.608], [7.82, 3.937, 22.949], [3.858, 5.681, 23.337], [2.489, 5.651, 19.539], [1.101, 3.935, 21.576], [10.485, 2.187, 21.856], [3.638, 7.432, 19.249], [3.823, 0.435, 21.378], [6.348, 3.935, 21.567], [3.859, 2.177, 23.342], [7.67, 9.207, 19.471], [10.486, 5.687, 21.852], [4.966, 2.216, 19.715], [1.416, 2.184, 23.393], [2.096, 3.858, 17.751], [7.684, 2.224, 19.599], [7.311, 3.889, 17.717], [1.178, 9.135, 16.092], [6.261, 2.176, 18.172], [1.046, 5.723, 18.039], [9.02, 4.237, 14.863], [1.057, 9.099, 17.981], [6.35, 7.433, 21.558], [5.231, 5.683, 21.862], [3.826, 7.423, 21.377], [9.107, 2.19, 23.321], [8.874, 7.555, 19.199], [7.69, 5.841, 19.27], [4.977, 9.214, 19.67], [2.568, 7.432, 22.962], [2.566, 3.932, 22.969], [9.076, 3.937, 21.364], [4.817, 3.958, 17.656], [6.097, 5.58, 18.079], [9.076, 0.441, 21.364], [7.817, 0.437, 22.946], [10.227, 5.582, 19.682], [3.569, 0.425, 19.249], [9.107, 9.187, 23.314], [3.492, 3.879, 19.285], [2.228, 0.505, 17.679], [8.846, 0.441, 19.23], [3.823, 3.924, 21.385], [1.417, 9.184, 23.39], [5.233, 9.183, 21.855], [2.315, 7.314, 17.718], [2.568, 0.433, 22.964], [2.421, 2.145, 19.56], [1.104, 7.437, 21.568], [8.769, 3.984, 19.252], [6.668, 9.187, 23.376], [9.108, 5.691, 23.316], [10.303, 7.379, 17.82], [9.078, 7.435, 21.361], [7.998, 7.312, 14.697], [2.509, 9.16, 19.455], [6.346, 0.437, 21.561], [1.001, 2.081, 17.998], [6.236, 9.319, 17.963], [10.91, 2.474, 15.837], [3.146, 10.406, 9.595], [10.044, 3.265, 12.516], [4.924, 0.505, 17.714], [7.547, 5.577, 14.081], [3.356, 4.19, 15.235], [7.548, 9.201, 12.441], [8.364, 5.838, 12.32], [8.79, 9.646, 15.241], [4.085, 8.294, 10.41], [7.811, 7.925, 17.324], [3.584, 9.692, 15.103], [6.25, 9.157, 15.877], [10.449, 0.08, 15.498], [0.47, 7.352, 14.318], [1.642, 1.274, 12.067]]}, "run_times": ["melt and quench of 2 cells with the learned potential PET-MAD, 64 runs (160 atoms): 1,938 to 5,224 s each on 4 vCPUs (AMD EPYC, Intel Xeon).", "r²SCAN relaxation, 127 runs (160 atoms): 118 to 1,087 s each on 16 vCPUs (AMD EPYC, Intel Xeon).", "HSE06 single point, 4 runs (160 atoms): 480 to 941 s each on 16 vCPUs (AMD EPYC, Intel Xeon)."]}